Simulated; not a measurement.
{"formula": "Rb4SbBr", "space_group": "C2/c", "property": "Mössbauer parameters", "of": {"nucleus": "121Sb"}, "method": {"name": "r²SCAN+rVV10", "program": "dft", "known_error": "In our tests its isomer shifts missed 16 measured ones by 0.5 mm/s on average, and its quadrupole couplings missed 83 measured ones of various elements, three of them Sb's, by 10% in the median."}, "notes": ["The parameters are for atoms at rest. Velocities are for the γ ray of 37.13 keV. The coupling is eQVzz, for the ground level's tabulated quadrupole moment Q of −543 mb (Stone, IAEA, INDC(NDS)-0833, 2021).", "The isomer shift is against InSb, from the density at the nucleus by a straight line that is fitted to the measured shifts of 16 sites. In our tests that line put InSb itself at +0.47 mm/s, and not at zero. How well it ranks similar crystals hasn't been tested.", "Spin–orbit coupling is left out, which can move the gradients at and beside Sb. In our tests it moved some heavy elements' by next to nothing, and Bi's in Bi₂Se₃ by over half."], "caution": "The crystal's structure or ground state is in some doubt; see the notes after the results.", "values": {"sites": {"Sb": {"isomer_shift_mm_per_s": 0.63, "quadrupole_coupling_mm_per_s": -2.53, "Vzz_1e21_V_per_m2": 5.78, "asymmetry": 0.28, "Vzz_axis": "along c"}}}, "structure": {"cell": {"a": 11.222, "b": 17.503, "c": 8.272, "beta": 128.56}, "sites": [["Rb", "8f", 0.1538, 0.213, 0.1282], ["Rb", "8f", 0.2236, 0.4766, 0.24], ["Sb", "4e", 0, 0.6315, 0.25], ["Br", "4e", 0, 0.0777, 0.25]], "relaxed_in": "r²SCAN+rVV10", "starting_structure": "a calculated one from the Alexandria database"}, "ground_state": {"method": "r²SCAN+rVV10", "program": "dft", "energy_above_hull_meV_per_atom": 66, "magnetic_order": "none"}, "notes_on_the_results": {"notes": ["By Löwdin's projections, Sb's valence shell holds 1.80 s and 4.72 p electrons, of which the p orbital along the axis of Vzz holds 1.55 electrons, and the two across it 1.58 each on average. These counts move charge from anions to cations, so they compare only between sites with like neighbours, and to about 0.03 electron. In our tests an imbalance of under 0.2 electron followed the gradient poorly. In a few test crystals an s electron was worth about −19 mm/s of shift, and a p electron +1.", "The remaining notes are on the crystal's structure and ground state.", "Started from a learned potential's guess instead, DFT relaxes the crystal into another form, with space group I4_1/amd and 49.64 Å³ per atom, which is 9 meV per atom lower.", "Another structure of this formula, one from Alexandria in space group Fddd, lies 9 meV per atom below the crystal.", "In r²SCAN+rVV10, a gap as narrow as this crystal's is often half the real one, or less."]}, "run_times": {"this_property": ["r²SCAN+rVV10 single point with electric field gradients (12 atoms, 75 k-points): 21 s on 16 vCPUs (Intel Xeon).", "r²SCAN+rVV10 single point (12 atoms, 75 k-points): 24 s on 16 vCPUs (Intel Xeon).", "Together these used 12 vCPU-minutes."]}}